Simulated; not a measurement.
{"formula": "CdZn7Se8", "space_group": "F-43m", "property": "point defect", "of": {"defect": "N on Se's site", "site": ["Se", "16e", 0.8692, 0.8692, 0.8692]}, "method": {"name": "r²SCAN supercell at one k-point, searched from several starting structures in PBEsol, corrected for its size, and set against HSE06's band edges", "program": "VASP 6.6.1, with our DFT code for the band edges and the permittivity, and pydefect 0.10.1 for the correction", "known_error": "Twenty-four acceptors' levels were 0.26 eV from measured ones on average, and mostly too deep; formation energies were 0.5 eV off for Schottky and Frenkel pairs, nearly all in halides, and a like calculation of neutral oxygen vacancies was 0.8 eV off."}, "notes": ["N₂ is taken as no richer than at 1000 K and 1 bar, and all else is at 0 K.", "Only the nearest neighbours are listed, so longer bonds may be left out.", "The remaining notes are on the crystal's structure and ground state.", "The gap in r²SCAN is typically 20 to 30% too narrow, by our tests."], "caution": "Some of these results are doubtful; see the notes after them.", "values": {"host_band_gap_eV": 2.21, "stable_charges": [0, -1], "transition_levels": [{"charges": "0/-1", "above_valence_band_eV": 0.12, "below_conduction_band_eV": 2.09, "kind": "shallow acceptor"}], "formation_energy_with_fermi_level_at_valence_band_top_eV": {"0": 2.95, "-1": 3.07}, "formation_energy_with_fermi_level_in_mid_gap_eV": 1.96, "growth_for_these_energies": {"favours_the_defect": "most", "chemical_potentials_from_elements_at_0_K_eV": {"N": -1.03, "Se": -1.53}, "in_equilibrium_with": ["the phases into which the crystal would decompose, in its place", "elemental Cd", "N₂ gas at 1000 K and 1 bar", "solid ZnSe from the Materials Project"]}}, "structure": {"cell": {"a": 11.452}, "sites": [["Cd", "4a", 0, 0, 0], ["Zn", "4b", 0.5, 0.5, 0.5], ["Zn", "24g", 0.0007, 0.25, 0.25], ["Se", "16e", 0.3749, 0.3749, 0.3749], ["Se", "16e", 0.8692, 0.8692, 0.8692]], "relaxed_in": "r²SCAN", "starting_structure": "an ordered model of a disordered alloy, made by putting other elements into a structure from the Materials Project or the Crystallography Open Database and relaxing it with the learned potential PET-OMat"}, "ground_state": {"method": "r²SCAN", "program": "our DFT code", "energy_above_hull_meV_per_atom": 12, "magnetic_order": "none"}, "notes_on_the_results": {"notes": ["Charges from +1 to −1 were calculated, in a supercell of 64 atoms whose images lie 11.5 Å apart. There, at one mean-value k-point, away from Γ, VASP relaxed nine defect structures with PBEsol, and then, with r²SCAN, the best at each charge that the defect held. A relaxation stops, often at its first step in the second functional, once it is predicted to gain under 4 meV more in the first or 8 meV in the second, and that gain is counted. One that runs out of steps may have up to 50 meV left. The size correction (after Kumagai and Oba) uses a static permittivity of 9.6. Of two sites it is on the one that is lowest at a charge of −1, by 0.19 eV in PBEsol. Its other charges were started only there, and on another site its levels may differ.", "Aligned by the mean electrostatic potential, HSE06's valence-band top lies 0.32 eV below r²SCAN's, and its conduction-band bottom 0.21 eV above r²SCAN's, whose gap is 1.68 eV with the supercell's settings. Unless it is said below, a deep level stays put while those edges move, so its depth changes by that edge's shift.", "The level (0/−1) is shallow: no deeper state of its hole was found by a search that began in PBEsol, and a hydrogen-like model with a calculated band mass of 0.8 free-electron masses binds it by roughly 0.12 eV.", "At a charge of −1, it has 3 Zn at 1.95 Å and 1 Cd at 2.18 Å, where Se had 3 Zn at 2.45 Å and 1 Cd at 2.60 Å.", "These energies put the crystal 12 meV per atom above its competing phases of other formulas, which is within the functional's error, so it is taken as level with them, which narrows the chemical potentials' range or fixes them.", "With the Fermi level at the valence-band top, the formation energy is 3.76 eV at a charge of +1. By these runs that charge is never stable, and in a larger cell the defect may not keep it."]}, "run_times": {"this_property": ["Our DFT code, r²SCAN single point (16 atoms, 3×3×3 k-mesh): 6 s on 4 vCPUs (AMD EPYC).", "Our DFT code, HSE06 single point (16 atoms, 3×3×3 k-mesh): 28 s on 16 vCPUs (AMD EPYC).", "Our DFT code, r²SCAN single point with band energies (16 atoms, 4×4×4 k-mesh, bands at 4 k-points): 8 s on 4 vCPUs (AMD EPYC).", "Our DFT code, r²SCAN DFPT Γ-point phonons, permittivity and Born charges with their ground state (16 atoms, 4×4×4 k-mesh, 4×4×4 k-mesh for the density and further k-points of its own for the field's response): 78 s on 16 vCPUs (AMD EPYC).", "pydefect, finite-size charge corrections, 8 runs: 2 to 4 s each on 4 vCPUs, summing to 21 s.", "Its runs, timed or not, include those on the perfect crystal, and any on an element, but not those behind its hull of competing phases."]}}